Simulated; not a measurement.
{"formula": "AgZn6Ga", "space_group": "Amm2", "property": "optical response and colour of a metal", "method": {"name": "r²SCAN", "program": "dft", "known_error": "In our tests on 21 metals, its reflectance near 633 nm missed the measured one by 4 percentage points in the median, but by 19 to 28 in copper, TiN and AuAl₂, and in an earlier test by 38 in VN."}, "notes": ["The spectrum is that of independent particles, without local fields or spin–orbit coupling. The free electrons' damping isn't calculated, but taken as 0.1 eV. The transitions between bands are smeared by 0.1 eV, and their lifetimes, which would smooth peaks and dips, are left out.", "A reflectance is a flat surface's at normal incidence, and the colour is that of its mirror reflection in daylight. They and ε are means over polarisations. The film is free-standing and has that mean ε, and the sunlight is AM1.5G. The sphere is far smaller than the wavelength, and a value for a range is a mean over photon energy. The dip is the lowest clear local minimum from 390 to 750 nm, and its place is only rough.", "The lowest plasmon is taken as the first energy at which ε₁ rises through zero with an ε₂ under 2, or under 5 if that zero is sharp. The strongest peak of energy loss can lie far higher. Over 8 eV ε₁ often grazes zero, so the plasmon can be many eV wide, and another zero could have counted. Its energy hasn't been tested against measurement."], "values": {"unscreened_plasma_energy_of_free_electrons_eV": 8.54, "least_unscreened_plasma_energy_over_polarisations_eV": 8.33, "polarisation_of_plasmon_and_onset": "none, as they are those of the mean ε", "lowest_plasmon_eV": 12.15, "interband_onset_eV": null, "reflectance_percent": {"450 nm": 75, "550 nm": 89, "633 nm": 92, "650 nm": 92}, "permittivity_at_633_nm": {"ε1": -36, "ε2": 9.4}, "dip_in_reflectance": {"wavelength_nm": 430, "reflectance_percent": 74}, "interband_ε2": {"0.5 eV": 249, "0.75 eV": 117, "1 eV": 63, "1.25 eV": 35, "1.5 eV": 20, "2 eV": 8.0, "3 eV": 11, "5 eV": 2.1}, "plasmonic_quality_−ε1/ε2_at_633_nm": 3.8, "colour_CIELAB": {"L*": 95, "a*": -1, "b*": 9, "C*": 9}, "sunlight_absorbed_by_an_opaque_piece_percent": 11, "daylight_through_a_10_nm_film_percent": 22, "width_of_hyperbolic_range_eV": 0.0, "absorption_of_a_small_sphere_in_water_um2_per_um3": {"400 to 700 nm": 7.7, "700 to 1350 nm": 0.68}, "mean_interband_ε2_from_800_to_2500_nm": 81}, "structure": {"cell": {"a": 3.908, "b": 7.821, "c": 7.838}, "sites": [["Ag", "2a", 0, 0, 0], ["Zn", "2a", 0, 0, 0.4885], ["Zn", "2b", 0.5, 0, 0.2512], ["Zn", "4d", 0, 0.2487, 0.2462], ["Zn", "4e", 0.5, 0.2462, 0.4956], ["Ga", "2b", 0.5, 0, 0.7402]], "relaxed_in": "r²SCAN", "starting_structure": "a calculated one from the Alexandria database"}, "ground_state": {"method": "r²SCAN", "program": "dft", "energy_above_hull_meV_per_atom": 64, "magnetic_order": "none"}, "notes_on_the_results": {"notes": ["The free electrons' plasma energy is 8.54 eV (8.8 along a, 8.5 along b and 8.3 along c). With the transitions between bands, the lowest plasmon lies at 12.15 eV, where the mean ε₁ rises through zero and ε₂, with the free electrons' part, is 0.90.", "Up to 8 eV, the mean ε₂ of the transitions between bands has a local peak of 11 at 2.9 eV. It is already over 1 at 0.3 eV, the lowest energy that is looked at, so no onset is given. A clear window, in which it stays under 1 just above the plasmon, is looked for only where the plasmon lies under 5 eV.", "The absorption of a small sphere of it in water has no strong, clear peak between 0.5 and 5 eV, but rises to 103 μm² per μm³ by 5 eV. The sphere's plasmon needs ε₁ near −3.5 and a small ε₂."]}, "run_times": {"this_property": ["r²SCAN single point with independent-particle optics (8 atoms, 512 k-points, 92 bands, k·p interpolation between the k-points): 3.2 min on 4 vCPUs (Intel Xeon)."]}}